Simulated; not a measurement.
{"property": "XPS core-level shifts at a defect", "host": "zinc-blende GaAs", "formula": "GaAs", "space_group": "F-43m", "defect": "a vacancy of Ga", "symbol": "v_Ga(-3)", "charge": -3, "series": ["Core-level shifts of the host's atoms around native defects in zinc-blende GaAs"], "method": "Every value is calculated by DFT, and not measured, in the plane-wave PAW program VASP 6.6.1. The cell has 216 sites, on a lattice from r²SCAN in our DFT code, with one mean-value k-point, a cutoff of 410 eV, a finer grid for the density than usual and the PAW files As_GW and Ga_GW. The Ga that gets a hole has Ga_d_GW instead, whose d shell is in the valence, both with the hole and without, but not in the relaxation or the table of atoms. The start is the lowest state of this charge in an earlier search of many sites, shapes and spins, in r²SCAN and HSE06. Its relaxation is in the meta-GGA r²SCAN, as a closed shell. That state's bonds, charges and core levels are used to choose at most three atoms, within 5.5 Å of the defect. On that structure, r²SCAN, the screened hybrid HSE06 and the GGA PBEsol give each one's binding energy as the difference of two total energies (ΔSCF), without and with a whole core hole. Its electron leaves the cell, the valence electrons relax, and the atoms and the other core electrons are held. The hole has no spin, and there is no spin–orbit coupling. Such an energy holds a constant of the PAW file, so only its shift is given, from a reference in the same supercell. Our own code aligns each cell with the perfect one by its far atoms' core levels, and takes out the potential of a charged defect's images, as Kumagai and Oba's point charges (Phys. Rev. B 89, 195205) in the crystal's calculated static permittivity. Bader charges are from critic2, with the smooth valence density summed in the whole density's basins, so they can differ from all-electron ones. The warm-ups start from neutral atoms' density, which in a charged cell draws a harmless warning from VASP's mixer (BRMIX).", "definitions": "A positive shift is to a higher binding energy. It's that between two peaks of one sample, with one Fermi level, in the limit of few defects. A defect that moves the Fermi level also moves all the peaks together, which isn't counted. A charged defect's own potential is counted, with no screening by free carriers or by a nearby defect of the other sign. The initial-state part is from the Kohn–Sham core level in the ground state, and the screening part is the rest, which is negative where the electrons screen the hole better than at the reference. The final state is the one that an SCF with a closed shell reached, and there are no satellites, widths or intensities. Few atoms lie beside a dilute defect, so a shift doesn't show that its peak could be seen. A small v is a vacancy.", "lab_check": "This method missed its lab check, whose mark was a mean miss of 25%. On 36 shifts of a host's atom with one or two known bonds changed, r²SCAN's mean miss was 0.63 eV, or 56% of the measured shifts' mean size (59% in HSE06 and 52% in PBEsol). Of the 34 that were measured at 0.3 eV or more, it gave 33 the right sign and 1 almost no shift, but it gave the smaller shift of Si–H in silicon the wrong sign. All are lines of O, C, Si, Ge or As, so no metal's line was checked, and none was measured at a lone defect in a bulk crystal. They are of the same bond at a surface, at an interface or in a film, where its strain, screening and charge differ. Our shift was too large in 13 of the 14 where our defect was charged (mostly O–H), and too small in 15 of the 22 where it was neutral. On 6 shifts between two forms of a guest, mostly in heavily doped or implanted samples, r²SCAN's mean miss was 2.55 eV (89%), with every sign right. Most of that miss is from two shifts in SiO₂ between forms of opposite charge, which it made about 2.5 times too large.", "known_error": "In our tests in r²SCAN, a cell about twice as large moved 35 shifts at 16 charged defects by a mean 0.02 eV (1.5% of their mean size) and at most 0.08, and 12 shifts at 6 neutral ones by a mean 0.04 eV (6%) and at most 0.15, at a deep defect in silicon. A cutoff of 600 eV with harder PAW files for the light elements moved 20 shifts by a mean 0.01 eV (0.7%). Like atoms' core levels in the perfect cells differ by up to 0.04 eV, and mostly by under 0.01, so a shift of under 0.1 eV means little. Searching 61 defects again, with three times the random moves, found a lower state at 7 of their 183 stable charges (4%).", "notes": ["With one k-point, atoms that should be alike beside a deep defect in silicon can differ in their places and shifts, and the most shifted of them is the one given. This host's narrow gap probably gives it the same error.", "This PAW file for As freezes the shallow 3d shell that holds the hole, which can put its shifts off, above all beside O or F. "], "lines": [{"line": "As 3d", "atom": "As1", "which": "the As whose bonds the defect changes most, or one of several such, which is on or near a site of its own, 2.2 Å from the nearest part of the defect", "neighbours_in_r²SCAN": "3 Ga at 2.42 Å", "Bader_charge_in_r²SCAN_e": -0.51, "against": "the line of As in the perfect crystal", "shift_eV": {"r²SCAN": -1.32, "HSE06": -1.34, "PBEsol": -1.19}, "agreement_between_methods": "The three methods agree on the sign. They span 0.15 eV, or 12% of their mean size.", "parts_in_r²SCAN_eV": {"initial_state": -1.28, "screening": -0.04}, "alignment_and_images_included_in_r²SCAN_eV": -0.54, "reference_sites_in_r²SCAN": [{"neighbours": "4 Ga at 2.45 Å", "Bader_charge_e": -0.67}]}, {"line": "Ga 2p", "atom": "Ga15", "which": "of the Ga at and around the defect, the one with the largest initial-state shift, which is on or near a site of its own, 3.9 Å from the nearest part of the defect", "neighbours_in_r²SCAN": "4 As at 2.42 to 2.49 Å", "Bader_charge_in_r²SCAN_e": 0.63, "against": "the line of Ga in the perfect crystal", "shift_eV": {"r²SCAN": -0.83, "HSE06": -0.84, "PBEsol": -0.77}, "agreement_between_methods": "The three methods agree on the sign. They span 0.07 eV, or 9% of their mean size.", "parts_in_r²SCAN_eV": {"initial_state": -0.82, "screening": -0.01}, "alignment_and_images_included_in_r²SCAN_eV": -0.53, "reference_sites_in_r²SCAN": [{"neighbours": "4 As at 2.45 Å", "Bader_charge_e": 0.67}]}], "structure_in_r²SCAN": {"shape": "A 4-fold site of Ga is empty.", "largest_force_eV_per_Å": 0.03, "triplet_above_the_closed_shell_at_this_structure_and_k_point_eV": 1.33, "nearest_and_most_shifted_atoms": {"columns": "atom, x, y and z (Å from the defect's middle), Bader charge (e), and initial-state shift (eV; As 3d and Ga 2p) from its own site in the perfect crystal, or for one of the defect's own atoms from its reference. The initial-state shifts of Ga are rough here, with the d shell frozen, which has moved them by up to 0.6 eV, or more than their size", "rows": ["As1 -1.245 1.245 -1.245 -0.51 -1.28", "As2 -1.268 -1.253 1.253 -0.51 -1.32", "As3 1.254 -1.253 -1.268 -0.51 -1.32", "As4 1.253 1.268 1.253 -0.51 -1.32", "Ga5 -2.749 2.750 -0.084 +0.63 -0.79", "Ga6 -0.084 2.750 -2.749 +0.63 -0.79", "Ga7 -2.749 0.084 -2.750 +0.63 -0.79", "Ga8 -0.095 -2.751 2.752 +0.63 -0.79", "Ga9 2.752 0.095 2.752 +0.63 -0.79", "Ga10 2.752 -2.751 -0.095 +0.63 -0.79", "Ga11 -2.760 -0.089 2.759 +0.63 -0.80", "Ga12 0.090 -2.759 -2.760 +0.63 -0.80", "Ga13 -2.760 -2.759 0.089 +0.63 -0.80", "Ga14 2.760 -0.089 -2.760 +0.63 -0.80", "Ga15 2.760 2.760 0.089 +0.63 -0.80", "Ga16 0.090 2.760 2.760 +0.63 -0.80"]}, "primitive_cell_Å": ["2.8340 -2.8341 0.0000", "-2.8340 0.0000 -2.8340", "2.8340 2.8341 0.0000"], "supercell_matrix": [[3, 6, 3], [3, 0, 3], [3, 0, -3]], "nearest_image_Å": 17}, "run_times": ["r²SCAN relaxation in VASP, with core levels and a triplet's single point (215 atoms): 1,068 s on 16 vCPUs (Intel Xeon).", "r²SCAN relaxation of the perfect cell in VASP, with core levels (216 atoms): 655 s on 16 vCPUs (AMD EPYC).", "r²SCAN single point in VASP, and its Bader charges in critic2, 2 runs (215 to 216 atoms): 886 to 976 s each on 16 vCPUs (AMD EPYC).", "r²SCAN single points without a core hole and with each, in VASP, from a semilocal warm-up, 4 runs (215 to 216 atoms): 730 to 1,392 s each on 16 vCPUs (AMD EPYC, Intel Xeon).", "HSE06 single point without a core hole, in VASP, from a semilocal warm-up, 4 runs (215 to 216 atoms): 1,399 to 2,547 s each on 16 vCPUs (AMD EPYC, Intel Xeon).", "HSE06 single point with a core hole, in VASP, from a semilocal warm-up, 4 runs (215 to 216 atoms): 1,613 to 2,286 s each on 16 vCPUs (AMD EPYC, Intel Xeon).", "PBEsol single points without a core hole and with each, in VASP, from a semilocal warm-up, 4 runs (215 to 216 atoms): 371 to 630 s each on 16 vCPUs (AMD EPYC).", "PBEsol single point without a core hole, in VASP, from a semilocal warm-up (216 atoms): 140 s on 16 vCPUs (Intel Xeon)."]}